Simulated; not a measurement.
{"film": "amorphous In–Ga–Zn oxide (In:Ga:Zn = 2:1:1)", "defect": "one or two trapped holes", "series": "Trapped holes in amorphous In–Ga–Zn oxide (In:Ga:Zn = 2:1:1), from site to site", "method": "Plane-wave PAW DFT in our DFT code, at the one k-point (¼, ¼, ¼) and at the film's own fixed lattice. r²SCAN found the structures, with the middle of a smooth cutoff at 330 eV in the searches and then at 540 eV. HSE06, DD-PBE0 and HISS are single points at those structures, at 510 eV. DD-PBE0 has 1/ε∞ = 0.267 of exact exchange, by the film's calculated ε∞, and HISS is a double range-separated hybrid. An even number of electrons was relaxed without spin, and then tested for a lower magnetic state in r²SCAN, but not in the hybrids. \"HSE06, relaxed\" is no single point, but has each structure converged again in HSE06. At each charge DFT relaxed starting structures about the site. Where a first round of those gave a form of the wanted sort, with an even number of electrons, a learned potential proposed more. The lowest form of that sort was taken, which needn't be the lowest in the cell. Where hops were searched, it then settled, step by step, into any lower minimum that it reaches with its charge kept, either over less than 0.2 eV or, if that minimum is no hop away, by a way no higher than its lowest hop. The film wasn't annealed about it. No atom comes or goes, and charge 0 is the perfect film. At +2 two O are bonded, as a peroxide. The first starts lay within about 3.5 Å of the chosen O, and were followed wherever they relaxed to. At +1 one hole is trapped, within 4.2 Å of the chosen O, and may lie on other atoms. A single hole counts as trapped if two atoms have at least 0.45 of its spin in r²SCAN, by Hirshfeld's moments. r²SCAN tends to spread a hole, and to distort the film too little about it. It may find none where a hybrid would, and the hybrids' single points may bind one too weakly. That, or a missed form, would make the correlation energy U too low. So a hole was also relaxed in HSE06 directly, with the metals pushed back from one O near the defect, and the spin set there. It began from r²SCAN's lowest minimum, or from the form with no hole, and r²SCAN's starts may include its result. In \"HSE06, relaxed\", levels and comparisons between sites take the lower of the two forms, unless that hole went over 4.2 Å away. Where it's over 0.1 eV the lower, those comparisons leave out the other methods' values that involve this charge, as a film's means always do. They leave out those values in every method where HSE06's hole didn't stay at the defect, and r²SCAN's lies over 0.2 eV above one that spread or went elsewhere. A formation energy has the Fermi level at the same method's conduction edge and has Kumagai and Oba's correction for a charge's images. A level (q/q′) is the Fermi level at which those charges' lowest forms tie. Unless they say otherwise, levels are counted from the same method's conduction edge in the perfect cell, with its atoms at rest, so a positive one is in the band. The valence edge is that cell's highest filled level, and a level under it means that the holes would rather be in the band. Two charges' forms may lie at different places, and what is calculated from both then includes the energy of that move. The edges are from a 2×2×2 mesh through Γ. Electrons that spread over more than a quarter of the atoms are the band's, and give no value. Atoms' charges and spins, lengths and harmonic wavenumbers are r²SCAN's, the last with all but the defect's own atoms held. A free energy adds the ideal gases, those atoms' modes and an O₂'s spin states, less the chosen O's three modes for each O of the film that those atoms include or replace, and no other change in the film's vibrations or edges. To see whether the glass itself had relaxed, each of r²SCAN's forms was undone and relaxed, which can miss a gain. A form one hop away wasn't, and may include one. It's the end of a hop that was recorded, and others may end lower. In, Ga and Zn count as bonded to O, F or N within 2.65, 2.35 and 2.5 Å, and to Cl within 0.35 more. Two anions are bonded within 2.1 Å, or 2.3 with Cl. A metal's count of O leaves out an added O₂. Its bond to O is broken or made if it passes that length by 0.15 Å on both sides. Coordinates are in Å from the middle of the defect's anions, or from the O that has most of a lone hole, as are a form's distances to the chosen site and to other forms. The film's change leaves out any atom that is added or taken out, with its bonds.", "film's_making": "The film is modelled by 8 cubic, periodic and stoichiometric cells of 171 atoms, with no surface and no hydrogen of their own. A learned potential cooled each from a melt, at 10 K/ps from 1,900 to 700 K, at no pressure. r²SCAN relaxed the cells to zero pressure, though a cube keeps a shear stress of about 1 GPa, and aged them: it put a vacancy (neutral, and +2) or a proton at each O, or a hydride beside each metal atom, relaxed, undid that and relaxed again, and kept any form that was over 0.04 eV lower with no O–O or metal–metal bond. A wider search can still find lower ones. A sputtered or ALD film isn't made so, and its structure may differ.", "known_errors": "At 30 sites of ten such defects in three compositions, r²SCAN's search was repeated with up to twice the starts and other random shakes. Of their 55 forms, 51 kept their energy within 0.05 eV. The other four differed by 0.3 to 0.5 eV (20 to 35% of r²SCAN's mean gap), two each way, so a search can miss a lower form. In cells four times as large, relaxed again in r²SCAN at the lower cutoff and with no new search, 55 formation energies moved by 0.13 eV, and 39 levels by 0.12 (root mean squares; both about 9% of that gap). Those of charged added O, of two holes and of two trapped electrons moved by up to 0.5. One lone hole spread further there. At the same structures, 16 r²SCAN levels differed in VASP by 0.04 eV, and 47 formation energies by 0.08 (root mean squares; 3 and 6% of that gap). From each method's conduction edge, 27 two-electron levels of added O, and of N, F or Cl in an O's place, lay on average 0.60 eV higher in r²SCAN than in the RPA with G₀W₀'s edge, and 0.42 higher in HSE06 (20 and 14% of G₀W₀'s gap). DD-PBE0's and HISS's differed from the RPA's by 2 and 4% of it (root mean squares).", "lab_check": "No energy or level of this defect in an amorphous film was compared with a measurement, so those and their trends with composition are unchecked. We found no sound measured energy of a peroxide of In, Ga or Zn. In crystals, the enthalpies of making Li₂O₂, SrO₂ and BaO₂ from their metals' oxides and O₂ were compared with measured ones, at 298 K and with r²SCAN's harmonic modes. HSE06's were too high by 0.29 eV for each added O (a root mean square; 49% of their size), which misses our bar of 0.2 eV, DD-PBE0's by 49%, HISS's by 41% and r²SCAN's by 27%. HSE06's changes between metals were off by 17% of the measured changes, within our bar of 50%. In crystalline β-Ga₂O₃ a spin resonance is put down to a hole that traps itself on one O, though that is disputed. r²SCAN's search found none there, which is a miss. HSE06's direct relaxation was added after that, and so doesn't count, but traps one, with its level 0.14 eV (3% of the gap) over the valence edge. HSE06's gap of amorphous InGaZnO₄ is 21% under measured ones, and DD-PBE0's and HISS's are 8 to 9% over.", "cell": {"atoms": "In36 Ga18 Zn18 O99", "side_Å": 13.0, "film's_density_g/cm³": 6.1}, "site": "cell 3, site 75, an O that was chosen for having the largest share of its cell's highest filled level in r²SCAN", "that_O_in_the_perfect_film": {"its_metals_(and_how_many_O_each_has)": "Zn at 1.90 Å (4 O), Ga at 1.97 Å (5 O), In at 2.05 Å (6 O)", "Bader_charge_e": -1.27, "electron's_potential_energy_over_the_mean_at_O_eV": 0.4, "atoms_within_3.5_Å_of_it_xyz": "O 0.00 0.00 0.00; Zn -0.04 0.78 1.74; Ga -1.48 -0.79 -1.04; In 1.94 -0.65 -0.05; O -1.21 -2.40 -0.08; O -2.49 0.81 -0.81; O -0.71 -0.41 -2.73; O -0.15 2.60 -1.26; O 2.34 1.75 0.32; In 0.73 1.27 -2.60; O -0.70 -0.82 2.89; Zn -1.72 -1.97 1.71; O 2.51 0.26 -2.02; O 2.07 -1.21 2.28; O 2.03 -2.70 -0.08; O -1.65 1.91 2.32"}, "cell's_gap_eV": {"r²SCAN": 1.32, "HSE06": 2.39, "DD-PBE0": 3.25, "HISS": 3.36, "HSE06, relaxed": 2.46}, "calculated_static_permittivity_in_the_correction": 13.8, "charges": [{"charge": "+2", "starting_structures": "58", "it_is": "a peroxide ion", "bonds": ["O–O at 1.498 Å"], "its_anions": [{"atom": "O", "its_metals_(and_how_many_O_each_has)": "Zn at 2.08 Å (4 O), In at 2.25 Å (6 O)", "Bader_charge_e": -0.7}, {"atom": "O", "its_metals_(and_how_many_O_each_has)": "In at 2.20 Å (6 O), In at 2.26 Å (5 O)", "Bader_charge_e": -0.7}], "from_the_chosen_site_Å": 1.16, "film's_change": {"furthest_move": "O by 0.99 Å", "move_over_0.5_Å": "3 O and 1 Zn", "bonds_broken": "1 Zn–O", "bonds_made": "1 Ga–O and 2 Zn–O"}, "atoms_within_3.5_Å_xyz": "O 0.00 -0.66 0.36; O 0.00 0.66 -0.36; Zn -0.01 -0.34 2.41; In 0.78 0.05 -2.32; O -2.57 -0.38 -0.50; In 1.13 2.28 0.75; In 2.01 -1.68 0.42; O 2.46 0.62 0.79; Ga -1.67 -1.97 -0.83; O -0.66 -1.65 -2.39; O 2.50 -0.92 -1.56; In -2.26 1.43 -1.69; O -1.68 0.75 2.58; In -3.18 0.54 1.25; O 1.11 1.06 3.10", "its_own_atoms'_wavenumbers_cm⁻¹": [809, 455, 424, 342, 308, 240], "formation_energy_eV": {"r²SCAN": 2.65, "HSE06": 3.0, "DD-PBE0": 3.75, "HISS": 3.95, "HSE06, relaxed": 3.1}, "of_which_the_images'_correction_in_r²SCAN_eV": 0.36}, {"charge": "+1", "starting_structures": "11", "atoms_with_at_least_0.1_of_the_hole's_spin": [{"atom": "O", "its_metals_(and_how_many_O_each_has)": "Zn at 1.98 Å (4 O), Ga at 2.07 Å (5 O), In at 2.14 Å (6 O)", "Bader_charge_e": -0.97, "spin": 0.52}, {"atom": "O", "its_metals_(and_how_many_O_each_has)": "In at 2.10 Å (5 O), In at 2.12 Å (6 O), In at 2.20 Å (6 O)", "Bader_charge_e": -1.1, "spin": 0.3, "from_the_first_Å": 2.47}, {"atom": "O", "its_metals_(and_how_many_O_each_has)": "Ga at 1.88 Å (5 O), Zn at 1.93 Å (3 O), In at 2.21 Å (6 O)", "Bader_charge_e": -1.23, "spin": 0.1, "from_the_first_Å": 2.62}], "from_the_chosen_site_Å": 0.08, "film's_change": {"furthest_move": "O by 0.82 Å", "move_over_0.5_Å": "2 O", "bonds_broken": "1 Zn–O", "bonds_made": "1 Ga–O and 1 Zn–O"}, "atoms_within_3.5_Å_xyz": "O 0.00 0.00 0.00; Zn 0.02 0.70 1.85; Ga -1.53 -0.84 -1.12; In 2.03 -0.67 -0.01; O -0.10 2.22 -1.09; O -1.14 -2.36 -0.07; O -2.51 0.73 -0.87; O -0.63 -0.55 -2.77; O 2.41 1.67 0.35; In 0.81 1.16 -2.68; O -0.69 -0.87 2.90; Zn -1.75 -1.96 1.72; O 2.04 -0.98 2.28; O 2.55 0.17 -1.98; O -1.64 1.81 2.20; O 2.06 -2.73 -0.02", "formation_energy_eV": {"r²SCAN": 1.31, "HSE06": 1.77, "DD-PBE0": 2.16, "HISS": 2.35, "HSE06, relaxed": 1.8}, "of_which_the_images'_correction_in_r²SCAN_eV": 0.1, "the_hole_as_it_relaxed_in_HSE06_directly,_with_that_method's_lengths_and_spins": {"atoms_with_at_least_0.1_of_the_hole's_spin": [{"atom": "O", "its_metals_(and_how_many_O_each_has)": "Zn at 2.03 Å (4 O), In at 2.15 Å (6 O), Ga at 2.17 Å (5 O)", "spin": 0.72}, {"atom": "O", "its_metals_(and_how_many_O_each_has)": "In at 2.06 Å (5 O), In at 2.09 Å (6 O), In at 2.18 Å (6 O)", "spin": 0.17, "from_the_first_Å": 2.52}], "from_the_chosen_site_Å": 0.08, "from_the_other_charges'_forms_Å": {"+2": 1.2}, "film's_change": {"furthest_move": "O by 0.90 Å", "move_over_0.5_Å": "2 O and 1 Zn", "bonds_broken": "1 Zn–O", "bonds_made": "1 Ga–O and 2 Zn–O"}, "formation_energy_eV": {"HSE06, relaxed": 1.8}}}], "between_the_charges'_forms_in_r²SCAN_Å": {"+2 and +1": 1.1}, "levels_from_the_conduction_edge_eV": {"(+2/0)": {"r²SCAN": -1.32, "HSE06": -1.5, "DD-PBE0": -1.87, "HISS": -1.97, "HSE06, relaxed": -1.55}, "(+2/+1)": {"r²SCAN": -1.34, "HSE06": -1.23, "DD-PBE0": -1.59, "HISS": -1.59, "HSE06, relaxed": -1.29}, "(+1/0)": {"r²SCAN": -1.31, "HSE06": -1.77, "DD-PBE0": -2.16, "HISS": -2.35, "HSE06, relaxed": -1.8}}, "those_levels_over_the_valence_edge_eV": {"(+2/0)": {"r²SCAN": 0.0, "HSE06": 0.89, "DD-PBE0": 1.37, "HISS": 1.39, "HSE06, relaxed": 0.91}, "(+2/+1)": {"r²SCAN": -0.02, "HSE06": 1.16, "DD-PBE0": 1.66, "HISS": 1.77, "HSE06, relaxed": 1.17}, "(+1/0)": {"r²SCAN": 0.01, "HSE06": 0.62, "DD-PBE0": 1.09, "HISS": 1.01, "HSE06, relaxed": 0.66}}, "correlation_energy_U,_the_second_electron's_level_less_the_first's_eV": {"r²SCAN": 0.03, "HSE06": -0.54, "DD-PBE0": -0.57, "HISS": -0.76, "HSE06, relaxed": -0.51}, "notes": ["In r²SCAN the level (+2/+1) is under the valence edge, so that charge's holes would rather be in the band."], "note_on_the_runs": "A run of rough relaxations has up to four, with the time of all and the steps of the longest.", "run_times": ["rough r²SCAN relaxations of a search, in our DFT code, 35 runs (171 atoms): 123 to 3,018 s each on 4 vCPUs (AMD EPYC, Intel Xeon).", "relaxations with a learned potential, and not DFT (171 atoms): 8 s on one shared H100.", "r²SCAN relaxation and single point, in our DFT code, 5 runs (171 atoms): 208 to 424 s each on 8 vCPUs (AMD EPYC, Intel Xeon).", "single points in HSE06, DD-PBE0, HISS, with the search for lower states, in our DFT code, 2 runs (171 atoms): 52 to 117 s each on one H100.", "HSE06 relaxation and single point, in our DFT code, 3 runs (171 atoms): 31 to 69 s each on one H100.", "r²SCAN force constants by finite differences, in our DFT code, 2 runs (171 atoms): 225 to 658 s each on 8 vCPUs (AMD EPYC).", "rough r²SCAN relaxations of a search, in our DFT code (171 atoms): 52 s on 8 vCPUs (AMD EPYC).", "single points in HSE06, DD-PBE0, HISS, with the search for lower states, in our DFT code (171 atoms): 40 s on one H200.", "HSE06 relaxation and single point, in our DFT code (171 atoms): 24 s on one H200.", "single points in r²SCAN, HSE06, DD-PBE0, HISS, with the search for lower states, in our DFT code (171 atoms): 134 s on one H200.", "single points in HSE06, with the search for lower states, in our DFT code (171 atoms): 36 s on one H200."]}